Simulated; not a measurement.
{"formula": "CuAuZn2", "space_group": "I-4m2", "property": "Mössbauer parameters", "of": {"nucleus": "197Au"}, "method": {"name": "r²SCAN", "program": "dft", "known_error": "Those of linear gold(I) were 11 to 38% too small, and those of square-planar gold(III) up to 1.9 mm/s off, most of all where the measured one is near zero."}, "notes": ["Spin–orbit coupling is left out, which can move the gradients at and beside Au. In our tests it moved some heavy elements' by next to nothing, and Bi's in Bi₂Se₃ by over half.", "The line was fitted to shifts from −1.47 to +2.45 mm/s, so one outside that range may be further off."], "values": {"sites": {"Au": {"isomer_shift_mm_per_s": null, "quadrupole_splitting_mm_per_s": -1.5, "Vzz_1e21_V_per_m2": -14.1, "asymmetry": 0, "Vzz_axis": "along c"}}}, "structure": {"cell": {"a": 3.741, "c": 8.053}, "sites": [["Cu", "2a", 0, 0, 0], ["Au", "2c", 0, 0.5, 0.25], ["Zn", "2b", 0, 0, 0.5], ["Zn", "2d", 0, 0.5, 0.75]], "relaxed_in": "r²SCAN", "starting_structure": "a calculated one from the Alexandria database"}, "ground_state": {"method": "r²SCAN", "program": "dft", "energy_above_hull_meV_per_atom": 0, "magnetic_order": "none"}, "notes_on_the_results": {"notes": ["The parameters are for atoms at rest. Velocities are for the γ ray of 77.3 keV. The splitting has the sign of eQVzz, for the ground level's tabulated quadrupole moment Q of +547 mb (Stone, IAEA, INDC(NDS)-0833, 2021).", "At Au the isomer shift comes out as +2.63 mm/s.", "By Löwdin's projections in the DFT code, Au's d orbitals hold 9.76 electrons, and dxy + dx²−y² − (dxz + dyz)/2 − dz² is 0.00, with z along the axis of Vzz. These counts move charge from anions to cations, so they compare only between sites with like neighbours, and to about 0.03 electron. A positive imbalance makes Vzz more positive, but uneven p orbitals, which aren't counted, often outweigh it.", "The isomer shift is against a source in Pt, from the density at the nucleus by a straight line that is fitted to the measured shifts of 12 sites. It misses those by nearly a fifth of their range, so the shift isn't given as a value."]}, "run_times": {"this_property": ["r²SCAN single point with electric field gradients (4 atoms, 18,000 k-points): 2.2 min on 4 vCPUs (Intel Xeon).", "r²SCAN single point with electric field gradients on a coarser k-mesh as a check (4 atoms, 7,776 k-points): 29 s on 4 vCPUs (Intel Xeon).", "r²SCAN single point (4 atoms, 3,888 k-points): 32 s on 4 vCPUs (AMD EPYC).", "Together these used 13 vCPU-minutes."]}}